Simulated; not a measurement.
{"material": "monolayer WSSe (S side down) on AuIn₂(111)", "family": "contacts to monolayer semiconductors", "design": {"channel": "S-down-WSSe", "contact": "AuIn2", "face": null}, "system": "monolayer WSSe (S side down) on AuIn₂(111)", "channel": "WSSe (S side down)", "contact": "AuIn₂", "contact_structure": "fluorite", "contact_face": "(111)", "method": "One unstrained sheet on a slab of the contact, relaxed in r²SCAN+rVV10 by our DFT code, with 0.1 eV of Gaussian smearing, from a structure that the learned potential PET-MAD had chosen and relaxed. The free sheet's HSE06 band edges, with spin–orbit shifts from r²SCAN in VASP, are placed by the electrostatic potential at the sheet's innermost atoms. The values are the cells' weighted mean.", "check_against_measurements": {"summary": "Against published spectra of 18 monolayers on clean conductors (such as those of Bruix et al.), hole barriers were 0.20 eV off (root mean square, and 0.64 at worst), and the change from one channel to another 0.13 eV off, while three monolayer transistors' electron barriers (Xing et al. and Liu et al.) were 0.16 to 0.63 eV under the calculated ones. The change from one contact to another is much less sure: in those spectra it was 0.23 eV off, no better than predicting no change (0.20), and in devices, mostly of thicker flakes that were calculated as one sheet, it was 0.34 eV off against 0.42, a gain that rests on one laboratory's series, with only 5 of 14 large calculated changes measured at half their size or more. One more measured contact gave no result, as its relaxation didn't settle. A later comparison, with one spectrum each of MoSSe, WSSe, PtTe₂, phosphorene, arsenene and PbI₂ (such as that of Sakano et al.), was worse: their hole barriers were 0.38 eV off (0.73 for phosphorene), and a change of channel 0.41 eV, against 0.73 for predicting none. Beyond those, only the dichalcogenides of Mo and W, PtSe₂, InSe and GaSe were compared. The other properties, the metallic compounds and most of the other contacts weren't.", "properties": {"electron barrier": {"bar": "missed, with an error of 0.23 eV in a change of contact in spectra, against 0.20 for predicting no change, though it met the bar in devices and, over all the spectra, for a change of channel", "least_change_taken_as_resolved": "0.45 eV"}, "hole barrier": {"bar": "missed, with an error of 0.23 eV in a change of contact in spectra, against 0.20 for predicting no change, though it met the bar in devices and, over all the spectra, for a change of channel", "least_change_taken_as_resolved": "0.45 eV"}}, "failed": {"a barrier's change between two contacts, against spectra": "an error in a change of 0.23 eV, against a bar of 0.40 and 0.20 for predicting no change, though it beat that against devices"}}, "limits": "This is an ideal, clean and static contact to an undoped sheet, unlike a metal that is evaporated straight onto one. The free sheet's edges are moved rigidly, which leaves out the contact's screening of the gap and the mixing of their states. Barriers read from transistors can be far lower. Only pure Fe, Co and Ni have spin, and no charge density wave is looked for, though a contact's free top layer can relax into one. The sheet can shift one thin slab's work function by up to about 0.3 eV.", "notes": ["its edges are moved with the potential at its middle, so once carriers enter a band that lies on one side, the barriers can be off by about 0.3 eV"], "definitions": "The electron barrier is the sheet's conduction edge less the Fermi level, and the hole barrier the Fermi level less its valence edge. The spacing is between the two facing planes of atoms. The work of separation parts the two without letting either relax.", "free_sheet": {"structure": "Janus 2H", "lattice_A": [3.233, 3.233], "ionisation_energy_eV": 5.964, "electron_affinity_eV": 4.034}, "values": {"electron_barrier_eV": 0.407, "hole_barrier_eV": 1.523, "work_function_of_slab_underside_eV": 4.205, "vacuum_level_change_on_adding_sheet_eV": -0.43, "rigid_work_of_separation_J_per_m2": 0.446, "spacing_between_outer_planes_A": 2.785}, "cells": [{"contact_thickness": "9 planes", "contact_strains": [0.0176, 0.0176], "area_A2": 171.99, "weight": 0.5, "values": {"electron_barrier_eV": 0.398, "hole_barrier_eV": 1.532, "work_function_of_slab_underside_eV": 4.195, "vacuum_level_change_on_adding_sheet_eV": -0.428, "rigid_work_of_separation_J_per_m2": 0.449, "spacing_between_outer_planes_A": 2.776}, "largest_force_eV_per_A": 0.011, "structure_from_learned_potential": {"cell_A": [[-1.616, -13.999, 0.0], [11.315, -8.4, 0.0], [0.0, 0.0, 29.1]], "symbols": ["W", "S", "Se", "W", "S", "Se", "W", "S", "Se", "W", "S", "Se", "W", "S", "Se", "W", "S", "Se", "W", "S", "Se", "W", "S", "Se", "W", "S", "Se", "W", "S", "Se", "W", "S", "Se", "W", "S", "Se", "W", "S", "Se", "W", "S", "Se", "W", "S", "Se", "W", "S", "Se", "W", "S", "Se", "W", "S", "Se", "W", "S", "Se", "In", "In", "In", "In", "In", "In", "In", "In", "In", "Au", "Au", "Au", "Au", "Au", "Au", "Au", "Au", "Au", "In", "In", "In", "In", "In", "In", "In", "In", "In", "In", "In", "In", "In", "In", "In", "In", "In", "In", "Au", "Au", "Au", "Au", "Au", "Au", "Au", "Au", "Au", "In", "In", "In", "In", "In", "In", "In", "In", "In", "In", "In", "In", "In", "In", "In", "In", "In", "In", "Au", "Au", "Au", "Au", "Au", "Au", "Au", "Au", "Au", "In", "In", "In", "In", "In", "In", "In", "In", "In"], "positions_A": [[12.938, -32.258, 20.388], [12.939, -30.374, 18.878], [12.935, -30.386, 22.087], [11.31, -29.448, 20.39], [11.318, -27.584, 18.864], [11.322, -27.589, 22.1], [9.71, -26.648, 20.403], [9.707, -24.79, 18.856], [9.704, -24.781, 22.095], [17.784, -35.053, 20.382], [17.771, -33.176, 18.869], [17.787, -33.19, 22.089], [16.16, -32.248, 20.403], [16.169, -30.391, 18.864], [16.17, -30.383, 22.099], [14.56, -29.445, 20.393], [14.553, -27.587, 18.846], [14.554, -27.587, 22.097], [12.939, -26.664, 20.394], [12.946, -24.798, 18.877], [12.938, -24.786, 22.088], [11.314, -23.852, 20.388], [11.308, -21.985, 18.867], [11.318, -21.99, 22.096], [9.702, -21.051, 20.397], [9.713, -19.176, 18.869], [9.701, -19.184, 22.094], [19.406, -32.253, 20.387], [19.415, -30.392, 18.858], [19.401, -30.389, 22.092], [17.785, -29.463, 20.391], [17.773, -27.594, 18.875], [17.786, -27.589, 22.087], [16.159, -26.651, 20.392], [16.175, -24.786, 18.864], [16.165, -24.788, 22.099], [14.56, -23.85, 20.39], [14.549, -21.975, 18.859], [14.555, -21.987, 22.091], [12.933, -21.055, 20.398], [12.94, -19.197, 18.869], [12.94, -19.186, 22.096], [11.323, -18.252, 20.398], [11.313, -16.396, 18.855], [11.318, -16.384, 22.092], [9.702, -15.457, 20.384], [9.721, -13.58, 18.868], [9.7, -13.588, 22.088], [19.404, -26.65, 20.387], [19.396, -24.786, 18.857], [19.408, -24.79, 22.093], [17.785, -23.861, 20.404], [17.784, -22.006, 18.867], [17.786, -21.983, 22.089], [16.167, -21.05, 20.385], [16.173, -19.183, 18.855], [16.164, -19.19, 22.094], [6.474, -14.905, 16.196], [2.703, -12.155, 16.234], [-1.071, -9.327, 16.239], [7.026, -10.29, 16.193], [3.233, -7.501, 16.144], [-0.576, -4.678, 16.189], [7.574, -5.574, 16.152], [3.742, -2.782, 16.153], [-0.017, 0.003, 16.241], [9.719, -10.576, 15.294], [5.939, -7.773, 15.356], [2.157, -4.984, 15.356], [8.638, -19.919, 15.283], [4.842, -17.103, 15.346], [1.074, -14.294, 15.285], [9.155, -15.26, 15.292], [5.382, -12.43, 15.29], [1.603, -9.655, 15.296], [8.082, -12.755, 14.464], [4.311, -9.955, 14.464], [0.539, -7.155, 14.464], [8.621, -8.088, 14.464], [4.85, -5.289, 14.464], [1.078, -2.489, 14.464], [7.544, -17.421, 14.464], [3.772, -14.621, 14.464], [0.0, -11.822, 14.464], [4.85, -17.11, 12.475], [1.078, -14.31, 12.475], [8.621, -19.91, 12.475], [5.388, -12.444, 12.475], [1.616, -9.644, 12.475], [9.16, -15.244, 12.475], [5.927, -7.777, 12.475], [2.155, -4.978, 12.475], [9.699, -10.577, 12.475], [8.082, -12.755, 11.61], [4.311, -9.955, 11.61], [0.539, -7.155, 11.61], [8.621, -8.088, 11.61], [4.85, -5.289, 11.61], [1.078, -2.489, 11.61], [7.544, -17.421, 11.61], [3.772, -14.621, 11.61], [0.0, -11.822, 11.61], [6.466, -14.932, 10.659], [2.694, -12.133, 10.659], [-1.078, -9.333, 10.659], [7.005, -10.266, 10.659], [3.233, -7.466, 10.659], [-0.539, -4.666, 10.659], [7.544, -5.6, 10.659], [3.772, -2.8, 10.659], [0.0, 0.0, 10.659], [4.85, -5.289, 8.73], [1.078, -2.489, 8.73], [8.621, -8.088, 8.73], [3.772, -14.621, 8.73], [0.0, -11.822, 8.73], [7.544, -17.421, 8.73], [4.311, -9.955, 8.73], [0.539, -7.155, 8.73], [8.082, -12.755, 8.73], [6.466, -14.932, 7.795], [2.694, -12.133, 7.795], [-1.078, -9.333, 7.795], [7.005, -10.266, 7.795], [3.233, -7.466, 7.795], [-0.539, -4.666, 7.795], [7.544, -5.6, 7.795], [3.772, -2.8, 7.795], [0.0, 0.0, 7.795], [4.85, -17.11, 7.0], [1.078, -14.31, 7.0], [8.621, -19.91, 7.0], [5.388, -12.444, 7.0], [1.616, -9.644, 7.0], [9.16, -15.244, 7.0], [5.927, -7.777, 7.0], [2.155, -4.978, 7.0], [9.699, -10.577, 7.0]]}, "structure_after_dft": {"cell_A": [[-1.616, -13.999, 0.0], [11.315, -8.4, 0.0], [0.0, 0.0, 29.1]], "symbols": ["W", "S", "Se", "W", "S", "Se", "W", "S", "Se", "W", "S", "Se", "W", "S", "Se", "W", "S", "Se", "W", "S", "Se", "W", "S", "Se", "W", "S", "Se", "W", "S", "Se", "W", "S", "Se", "W", "S", "Se", "W", "S", "Se", "W", "S", "Se", "W", "S", "Se", "W", "S", "Se", "W", "S", "Se", "W", "S", "Se", "W", "S", "Se", "In", "In", "In", "In", "In", "In", "In", "In", "In", "Au", "Au", "Au", "Au", "Au", "Au", "Au", "Au", "Au", "In", "In", "In", "In", "In", "In", "In", "In", "In", "In", "In", "In", "In", "In", "In", "In", "In", "In", "Au", "Au", "Au", "Au", "Au", "Au", "Au", "Au", "Au", "In", "In", "In", "In", "In", "In", "In", "In", "In", "In", "In", "In", "In", "In", "In", "In", "In", "In", "Au", "Au", "Au", "Au", "Au", "Au", "Au", "Au", "Au", "In", "In", "In", "In", "In", "In", "In", "In", "In"], "positions_A": [[12.935, -32.252, 20.393], [12.939, -30.371, 18.874], [12.937, -30.38, 22.092], [11.317, -29.435, 20.398], [11.322, -27.58, 18.858], [11.322, -27.582, 22.11], [9.718, -26.648, 20.401], [9.71, -24.781, 18.851], [9.704, -24.776, 22.094], [17.788, -35.048, 20.388], [17.775, -33.174, 18.86], [17.788, -33.183, 22.093], [16.168, -32.237, 20.401], [16.172, -30.382, 18.858], [16.172, -30.381, 22.11], [14.567, -29.451, 20.398], [14.556, -27.581, 18.854], [14.557, -27.581, 22.096], [12.931, -26.657, 20.399], [12.949, -24.79, 18.873], [12.942, -24.781, 22.093], [11.322, -23.845, 20.393], [11.314, -21.98, 18.858], [11.319, -21.985, 22.101], [9.711, -21.042, 20.398], [9.713, -19.174, 18.859], [9.705, -19.177, 22.101], [19.404, -32.25, 20.388], [19.413, -30.383, 18.854], [19.41, -30.386, 22.093], [17.781, -29.46, 20.399], [17.779, -27.589, 18.872], [17.788, -27.585, 22.093], [16.17, -26.638, 20.397], [16.175, -24.781, 18.858], [16.172, -24.782, 22.108], [14.568, -23.849, 20.398], [14.552, -21.974, 18.855], [14.558, -21.976, 22.093], [12.931, -21.046, 20.4], [12.941, -19.19, 18.858], [12.944, -19.183, 22.103], [11.327, -18.256, 20.4], [11.319, -16.388, 18.853], [11.317, -16.382, 22.093], [9.705, -15.448, 20.387], [9.72, -13.575, 18.859], [9.706, -13.581, 22.091], [19.409, -26.649, 20.393], [19.402, -24.784, 18.852], [19.411, -24.782, 22.095], [17.784, -23.856, 20.402], [17.789, -21.996, 18.858], [17.79, -21.981, 22.093], [16.175, -21.049, 20.387], [16.172, -19.178, 18.851], [16.169, -19.186, 22.093], [6.473, -14.915, 16.081], [2.705, -12.138, 16.109], [-1.079, -9.324, 16.111], [7.017, -10.28, 16.075], [3.235, -7.478, 16.053], [-0.559, -4.67, 16.075], [7.554, -5.588, 16.06], [3.762, -2.793, 16.06], [-0.007, -0.003, 16.118], [9.706, -10.578, 15.26], [5.932, -7.778, 15.295], [2.154, -4.98, 15.295], [8.624, -19.915, 15.27], [4.848, -17.105, 15.288], [1.08, -14.304, 15.27], [9.156, -15.248, 15.258], [5.386, -12.438, 15.258], [1.61, -9.644, 15.274], [8.082, -12.755, 14.46], [4.311, -9.955, 14.46], [0.539, -7.155, 14.46], [8.621, -8.088, 14.46], [4.85, -5.289, 14.46], [1.078, -2.489, 14.46], [7.544, -17.421, 14.46], [3.772, -14.621, 14.46], [0.0, -11.822, 14.46], [4.85, -17.11, 12.466], [1.078, -14.31, 12.466], [8.621, -19.91, 12.466], [5.388, -12.444, 12.466], [1.616, -9.644, 12.466], [9.16, -15.244, 12.466], [5.927, -7.777, 12.466], [2.155, -4.978, 12.466], [9.699, -10.577, 12.466], [8.082, -12.755, 11.617], [4.311, -9.955, 11.617], [0.539, -7.155, 11.617], [8.621, -8.088, 11.617], [4.85, -5.289, 11.617], [1.078, -2.489, 11.617], [7.544, -17.421, 11.617], [3.772, -14.621, 11.617], [0.0, -11.822, 11.617], [6.466, -14.932, 10.68], [2.694, -12.133, 10.68], [-1.078, -9.333, 10.68], [7.005, -10.266, 10.68], [3.233, -7.466, 10.68], [-0.539, -4.666, 10.68], [7.544, -5.6, 10.68], [3.772, -2.8, 10.68], [0.0, 0.0, 10.68], [4.85, -5.289, 8.757], [1.078, -2.489, 8.757], [8.621, -8.088, 8.757], [3.772, -14.621, 8.757], [0.0, -11.822, 8.757], [7.544, -17.421, 8.757], [4.311, -9.955, 8.757], [0.539, -7.155, 8.757], [8.082, -12.755, 8.757], [6.466, -14.932, 7.887], [2.694, -12.133, 7.887], [-1.078, -9.333, 7.887], [7.005, -10.266, 7.887], [3.233, -7.466, 7.887], [-0.539, -4.666, 7.887], [7.544, -5.6, 7.887], [3.772, -2.8, 7.887], [0.0, 0.0, 7.887], [4.85, -17.11, 7.038], [1.078, -14.31, 7.038], [8.621, -19.91, 7.038], [5.388, -12.444, 7.038], [1.616, -9.644, 7.038], [9.16, -15.244, 7.038], [5.927, -7.777, 7.038], [2.155, -4.978, 7.038], [9.699, -10.577, 7.038]]}}, {"contact_thickness": "12 planes", "contact_strains": [0.0176, 0.0176], "area_A2": 171.99, "weight": 0.5, "values": {"electron_barrier_eV": 0.416, "hole_barrier_eV": 1.514, "work_function_of_slab_underside_eV": 4.216, "vacuum_level_change_on_adding_sheet_eV": -0.431, "rigid_work_of_separation_J_per_m2": 0.444, "spacing_between_outer_planes_A": 2.793}, "largest_force_eV_per_A": 0.029, "structure_from_learned_potential": {"cell_A": [[-1.616, -13.999, 0.0], [11.315, -8.4, 0.0], [0.0, 0.0, 32.816]], "symbols": ["W", "S", "Se", "W", "S", "Se", "W", "S", "Se", "W", "S", "Se", "W", "S", "Se", "W", "S", "Se", "W", "S", "Se", "W", "S", "Se", "W", "S", "Se", "W", "S", "Se", "W", "S", "Se", "W", "S", "Se", "W", "S", "Se", "W", "S", "Se", "W", "S", "Se", "W", "S", "Se", "W", "S", "Se", "W", "S", "Se", "W", "S", "Se", "In", "In", "In", "In", "In", "In", "In", "In", "In", "Au", "Au", "Au", "Au", "Au", "Au", "Au", "Au", "Au", "In", "In", "In", "In", "In", "In", "In", "In", "In", "In", "In", "In", "In", "In", "In", "In", "In", "In", "Au", "Au", "Au", "Au", "Au", "Au", "Au", "Au", "Au", "In", "In", "In", "In", "In", "In", "In", "In", "In", "In", "In", "In", "In", "In", "In", "In", "In", "In", "Au", "Au", "Au", "Au", "Au", "Au", "Au", "Au", "Au", "In", "In", "In", "In", "In", "In", "In", "In", "In", "In", "In", "In", "In", "In", "In", "In", "In", "In", "Au", "Au", "Au", "Au", "Au", "Au", "Au", "Au", "Au", "In", "In", "In", "In", "In", "In", "In", "In", "In"], "positions_A": [[12.938, -32.259, 24.104], [12.939, -30.375, 22.594], [12.935, -30.387, 25.803], [11.31, -29.449, 24.106], [11.318, -27.585, 22.58], [11.322, -27.591, 25.816], [9.711, -26.649, 24.119], [9.707, -24.791, 22.572], [9.704, -24.783, 25.811], [17.784, -35.054, 24.098], [17.77, -33.178, 22.586], [17.787, -33.191, 25.805], [16.16, -32.25, 24.119], [16.169, -30.393, 22.58], [16.17, -30.384, 25.815], [14.56, -29.446, 24.109], [14.553, -27.588, 22.562], [14.554, -27.588, 25.813], [12.939, -26.666, 24.11], [12.946, -24.799, 22.593], [12.938, -24.787, 25.804], [11.314, -23.854, 24.104], [11.308, -21.987, 22.583], [11.318, -21.991, 25.812], [9.702, -21.052, 24.113], [9.713, -19.177, 22.585], [9.701, -19.186, 25.81], [19.406, -32.254, 24.103], [19.415, -30.394, 22.575], [19.401, -30.391, 25.808], [17.785, -29.464, 24.107], [17.773, -27.595, 22.591], [17.786, -27.59, 25.803], [16.159, -26.652, 24.108], [16.175, -24.787, 22.58], [16.165, -24.79, 25.815], [14.56, -23.851, 24.106], [14.549, -21.976, 22.575], [14.555, -21.988, 25.807], [12.933, -21.056, 24.114], [12.94, -19.199, 22.585], [12.94, -19.187, 25.812], [11.323, -18.254, 24.114], [11.313, -16.397, 22.572], [11.318, -16.385, 25.808], [9.702, -15.458, 24.1], [9.722, -13.581, 22.584], [9.7, -13.589, 25.804], [19.404, -26.651, 24.103], [19.396, -24.787, 22.573], [19.408, -24.792, 25.809], [17.785, -23.862, 24.12], [17.784, -22.007, 22.583], [17.787, -21.984, 25.805], [16.167, -21.052, 24.101], [16.174, -19.185, 22.571], [16.164, -19.191, 25.81], [6.473, -14.906, 19.918], [2.702, -12.154, 19.956], [-1.071, -9.327, 19.961], [7.025, -10.29, 19.914], [3.232, -7.5, 19.864], [-0.575, -4.678, 19.911], [7.573, -5.574, 19.873], [3.742, -2.782, 19.873], [-0.017, 0.003, 19.963], [9.718, -10.575, 19.015], [5.938, -7.773, 19.076], [2.156, -4.984, 19.076], [8.637, -19.919, 19.003], [4.842, -17.103, 19.066], [1.073, -14.294, 19.005], [9.154, -15.26, 19.013], [5.382, -12.43, 19.011], [1.602, -9.655, 19.017], [8.082, -12.755, 18.204], [4.311, -9.955, 18.204], [0.539, -7.155, 18.204], [8.621, -8.088, 18.204], [4.85, -5.289, 18.204], [1.078, -2.489, 18.204], [7.544, -17.421, 18.204], [3.772, -14.621, 18.204], [0.0, -11.822, 18.204], [4.85, -17.11, 16.193], [1.078, -14.31, 16.193], [8.621, -19.91, 16.193], [5.388, -12.444, 16.193], [1.616, -9.644, 16.193], [9.16, -15.244, 16.193], [5.927, -7.777, 16.193], [2.155, -4.978, 16.193], [9.699, -10.577, 16.193], [8.082, -12.755, 15.362], [4.311, -9.955, 15.362], [0.539, -7.155, 15.362], [8.621, -8.088, 15.362], [4.85, -5.289, 15.362], [1.078, -2.489, 15.362], [7.544, -17.421, 15.362], [3.772, -14.621, 15.362], [0.0, -11.822, 15.362], [6.466, -14.932, 14.397], [2.694, -12.133, 14.397], [-1.078, -9.333, 14.397], [7.005, -10.266, 14.397], [3.233, -7.466, 14.397], [-0.539, -4.666, 14.397], [7.544, -5.6, 14.397], [3.772, -2.8, 14.397], [0.0, 0.0, 14.397], [4.85, -5.289, 12.516], [1.078, -2.489, 12.516], [8.621, -8.088, 12.516], [3.772, -14.621, 12.516], [0.0, -11.822, 12.516], [7.544, -17.421, 12.516], [4.311, -9.955, 12.516], [0.539, -7.155, 12.516], [8.082, -12.755, 12.516], [6.466, -14.932, 11.573], [2.694, -12.133, 11.573], [-1.078, -9.333, 11.573], [7.005, -10.266, 11.573], [3.233, -7.466, 11.573], [-0.539, -4.666, 11.573], [7.544, -5.6, 11.573], [3.772, -2.8, 11.573], [0.0, 0.0, 11.573], [4.85, -17.11, 10.674], [1.078, -14.31, 10.674], [8.621, -19.91, 10.674], [5.388, -12.444, 10.674], [1.616, -9.644, 10.674], [9.16, -15.244, 10.674], [5.927, -7.777, 10.674], [2.155, -4.978, 10.674], [9.699, -10.577, 10.674], [3.233, -7.466, 8.72], [-0.539, -4.666, 8.72], [7.005, -10.266, 8.72], [2.155, -16.799, 8.72], [-1.616, -13.999, 8.72], [5.927, -19.599, 8.72], [2.694, -12.133, 8.72], [-1.078, -9.333, 8.72], [6.466, -14.932, 8.72], [4.85, -17.11, 7.802], [1.078, -14.31, 7.802], [8.621, -19.91, 7.802], [5.388, -12.444, 7.802], [1.616, -9.644, 7.802], [9.16, -15.244, 7.802], [5.927, -7.777, 7.802], [2.155, -4.978, 7.802], [9.699, -10.577, 7.802], [4.85, -5.289, 7.0], [1.078, -2.489, 7.0], [8.621, -8.088, 7.0], [3.772, -14.621, 7.0], [0.0, -11.822, 7.0], [7.544, -17.421, 7.0], [4.311, -9.955, 7.0], [0.539, -7.155, 7.0], [8.082, -12.755, 7.0]]}, "structure_after_dft": {"cell_A": [[-1.616, -13.999, 0.0], [11.315, -8.4, 0.0], [0.0, 0.0, 32.816]], "symbols": ["W", "S", "Se", "W", "S", "Se", "W", "S", "Se", "W", "S", "Se", "W", "S", "Se", "W", "S", "Se", "W", "S", "Se", "W", "S", "Se", "W", "S", "Se", "W", "S", "Se", "W", "S", "Se", "W", "S", "Se", "W", "S", "Se", "W", "S", "Se", "W", "S", "Se", "W", "S", "Se", "W", "S", "Se", "W", "S", "Se", "W", "S", "Se", "In", "In", "In", "In", "In", "In", "In", "In", "In", "Au", "Au", "Au", "Au", "Au", "Au", "Au", "Au", "Au", "In", "In", "In", "In", "In", "In", "In", "In", "In", "In", "In", "In", "In", "In", "In", "In", "In", "In", "Au", "Au", "Au", "Au", "Au", "Au", "Au", "Au", "Au", "In", "In", "In", "In", "In", "In", "In", "In", "In", "In", "In", "In", "In", "In", "In", "In", "In", "In", "Au", "Au", "Au", "Au", "Au", "Au", "Au", "Au", "Au", "In", "In", "In", "In", "In", "In", "In", "In", "In", "In", "In", "In", "In", "In", "In", "In", "In", "In", "Au", "Au", "Au", "Au", "Au", "Au", "Au", "Au", "Au", "In", "In", "In", "In", "In", "In", "In", "In", "In"], "positions_A": [[12.934, -32.254, 24.156], [12.939, -30.375, 22.637], [12.937, -30.382, 25.856], [11.318, -29.44, 24.161], [11.32, -27.582, 22.621], [11.322, -27.584, 25.871], [9.715, -26.65, 24.164], [9.709, -24.784, 22.614], [9.704, -24.778, 25.858], [17.787, -35.05, 24.154], [17.776, -33.178, 22.624], [17.787, -33.184, 25.857], [16.168, -32.242, 24.164], [16.172, -30.385, 22.621], [16.172, -30.383, 25.871], [14.565, -29.453, 24.16], [14.555, -27.583, 22.615], [14.556, -27.583, 25.859], [12.931, -26.658, 24.161], [12.946, -24.791, 22.636], [12.941, -24.784, 25.857], [11.322, -23.847, 24.157], [11.314, -21.982, 22.62], [11.318, -21.986, 25.863], [9.708, -21.045, 24.16], [9.712, -19.177, 22.622], [9.706, -19.179, 25.863], [19.403, -32.252, 24.152], [19.41, -30.385, 22.616], [19.408, -30.388, 25.856], [17.782, -29.459, 24.162], [17.78, -27.589, 22.635], [17.787, -27.586, 25.857], [16.17, -26.641, 24.159], [16.174, -24.782, 22.621], [16.171, -24.784, 25.869], [14.565, -23.852, 24.161], [14.552, -21.977, 22.617], [14.557, -21.979, 25.856], [12.932, -21.05, 24.162], [12.94, -19.192, 22.62], [12.942, -19.186, 25.865], [11.327, -18.256, 24.161], [11.319, -16.389, 22.614], [11.317, -16.384, 25.856], [9.704, -15.45, 24.15], [9.716, -13.578, 22.623], [9.706, -13.584, 25.856], [19.408, -26.651, 24.157], [19.401, -24.786, 22.614], [19.41, -24.784, 25.858], [17.785, -23.857, 24.164], [17.789, -21.996, 22.621], [17.789, -21.984, 25.857], [16.174, -21.051, 24.151], [16.171, -19.181, 22.613], [16.169, -19.188, 25.857], [6.473, -14.918, 19.828], [2.707, -12.138, 19.852], [-1.08, -9.322, 19.854], [7.014, -10.28, 19.824], [3.236, -7.475, 19.801], [-0.557, -4.67, 19.823], [7.549, -5.59, 19.808], [3.764, -2.797, 19.807], [-0.008, -0.005, 19.858], [9.704, -10.578, 18.963], [5.931, -7.78, 18.992], [2.153, -4.979, 18.992], [8.622, -19.914, 18.972], [4.849, -17.106, 18.986], [1.08, -14.305, 18.971], [9.157, -15.247, 18.961], [5.387, -12.44, 18.961], [1.611, -9.643, 18.975], [8.082, -12.755, 18.155], [4.311, -9.955, 18.155], [0.539, -7.155, 18.155], [8.621, -8.088, 18.155], [4.85, -5.289, 18.155], [1.078, -2.489, 18.155], [7.544, -17.421, 18.155], [3.772, -14.621, 18.155], [0.0, -11.822, 18.155], [4.85, -17.11, 16.178], [1.078, -14.31, 16.178], [8.621, -19.91, 16.178], [5.388, -12.444, 16.178], [1.616, -9.644, 16.178], [9.16, -15.244, 16.178], [5.927, -7.777, 16.178], [2.155, -4.978, 16.178], [9.699, -10.577, 16.178], [8.082, -12.755, 15.309], [4.311, -9.955, 15.309], [0.539, -7.155, 15.309], [8.621, -8.088, 15.309], [4.85, -5.289, 15.309], [1.078, -2.489, 15.309], [7.544, -17.421, 15.309], [3.772, -14.621, 15.309], [0.0, -11.822, 15.309], [6.466, -14.932, 14.401], [2.694, -12.133, 14.401], [-1.078, -9.333, 14.401], [7.005, -10.266, 14.401], [3.233, -7.466, 14.401], [-0.539, -4.666, 14.401], [7.544, -5.6, 14.401], [3.772, -2.8, 14.401], [0.0, 0.0, 14.401], [4.85, -5.289, 12.473], [1.078, -2.489, 12.473], [8.621, -8.088, 12.473], [3.772, -14.621, 12.473], [0.0, -11.822, 12.473], [7.544, -17.421, 12.473], [4.311, -9.955, 12.473], [0.539, -7.155, 12.473], [8.082, -12.755, 12.473], [6.466, -14.932, 11.581], [2.694, -12.133, 11.581], [-1.078, -9.333, 11.581], [7.005, -10.266, 11.581], [3.233, -7.466, 11.581], [-0.539, -4.666, 11.581], [7.544, -5.6, 11.581], [3.772, -2.8, 11.581], [0.0, 0.0, 11.581], [4.85, -17.11, 10.659], [1.078, -14.31, 10.659], [8.621, -19.91, 10.659], [5.388, -12.444, 10.659], [1.616, -9.644, 10.659], [9.16, -15.244, 10.659], [5.927, -7.777, 10.659], [2.155, -4.978, 10.659], [9.699, -10.577, 10.659], [3.233, -7.466, 8.73], [-0.539, -4.666, 8.73], [7.005, -10.266, 8.73], [2.155, -16.799, 8.73], [-1.616, -13.999, 8.73], [5.927, -19.599, 8.73], [2.694, -12.133, 8.73], [-1.078, -9.333, 8.73], [6.466, -14.932, 8.73], [4.85, -17.11, 7.862], [1.078, -14.31, 7.862], [8.621, -19.91, 7.862], [5.388, -12.444, 7.862], [1.616, -9.644, 7.862], [9.16, -15.244, 7.862], [5.927, -7.777, 7.862], [2.155, -4.978, 7.862], [9.699, -10.577, 7.862], [4.85, -5.289, 6.954], [1.078, -2.489, 6.954], [8.621, -8.088, 6.954], [3.772, -14.621, 6.954], [0.0, -11.822, 6.954], [7.544, -17.421, 6.954], [4.311, -9.955, 6.954], [0.539, -7.155, 6.954], [8.082, -12.755, 6.954]]}}], "notes_on_the_results": {"notes": ["the sheet is polar, so its ionisation energy and affinity are those of the side that faces the contact; on the free sheet's far side the vacuum level differs from that side's by −0.71 eV, in r²SCAN"]}, "run_times": ["starting structure from the learned potential PET-MAD, 2 runs (138 to 165 atoms): 42 to 55 s each on 16 vCPUs (AMD EPYC, Intel Xeon).", "r²SCAN+rVV10 relaxation in our DFT code, 2 runs (138 to 165 atoms): 905 to 1,883 s each on 60 vCPUs (AMD EPYC, Intel Xeon).", "r²SCAN+rVV10 single point in our DFT code, 2 runs (138 to 165 atoms): 396 to 626 s each on 60 vCPUs (AMD EPYC).", "r²SCAN+rVV10 single points on the whole and its two parts in our DFT code, 2 runs (138 to 165 atoms): 457 to 821 s each on 60 vCPUs (AMD EPYC)."]}